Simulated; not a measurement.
{"formula": "Au6ZnSb", "space_group": "C2/m", "property": "orbital make-up of the electronic states", "method": {"name": "r²SCAN, with Löwdin's projections of the states", "program": "our DFT code", "known_error": "In our tests on 61 crystals, our DFT code and VASP agreed within 0.05 eV on a centre and 1 point on a share nine times in ten, but another choice of orbitals often changes a share by 10 to 60% of itself, and typically moves a centre by 0.1 eV, or by 0.3 for an early metal's d and 0.7 for a metal's p."}, "notes": ["Our DFT code projects the states on free atoms' orbitals, made orthogonal by Löwdin's method, and our own script averages over energy, so counts and shares are approximate.", "A shell's centre is the mean energy of the middle 80% of its filled states, over all its element's atoms, and its marks are the means around their 10% and 90% points. Its count includes its share of the bonds, so a formally empty shell has one too.", "In our tests against measurement (in arXiv:1505.05245 and arXiv:2007.11150), r²SCAN put the d states of Zn and Cd 1.6 to 3.2 eV too high.", "Energies are from the Fermi level, and states are counted down to −12 eV, or −17 for Zn 3d, Sb 5s and Sb 5p. A shell may have gaps between its marks, so its centre is a mean and needn't be a level. Weight in a distant band can pull a mark far out, and the centre too.", "Densities of states are of both spins, and are converged to about 5%, except beside narrow peaks and in dips. Those at the Fermi level are averaged over about 0.1 eV, so beside a steep edge they take in its tail.", "These states are calculated without spin–orbit coupling, which would split Au 5d and Sb 5p."], "caution": "Some of these results are doubtful; see the notes after them.", "values": {"filled_shells": {"Au 5d": {"electrons_per_atom": 9.7, "centre_eV": -4.46, "lower_mark_eV": -6.3, "upper_mark_eV": -2.7}, "Zn 3d": {"electrons_per_atom": 10.0, "centre_eV": -7.59, "lower_mark_eV": -7.9, "upper_mark_eV": -6.5}, "Sb 5s": {"electrons_per_atom": 1.9, "centre_eV": -9.35, "lower_mark_eV": -11.3, "upper_mark_eV": -2.0}, "Sb 5p": {"electrons_per_atom": 3.5, "centre_eV": -4.25, "lower_mark_eV": -7.4, "upper_mark_eV": -0.6}}, "states_at_the_fermi_level_per_eV_per_atom": 0.29, "mean_states_per_eV_per_atom_in_ranges_from_the_fermi_level": {"−1.5 to 0 eV": 0.34, "−0.3 to 0 eV": 0.28, "0 to 0.3 eV": 0.29, "0 to 1.5 eV": 0.28}, "shares_at_the_fermi_level_percent": {"Sb 5p": 23, "Au 5d": 21, "Sb 5s": 1, "the rest": 55}, "states_at_the_fermi_level_per_eV_per_atom_of_its_element": {"Au 5d": 0.082, "Zn 3d": 0.007, "Sb 5s": 0.016, "Sb 5p": 0.54}}, "structure": {"cell": {"a": 7.344, "b": 7.166, "c": 6.635, "beta": 121.89}, "sites": [["Au", "4i", 0.2808, 0, 0.4672], ["Au", "8j", 0.1016, 0.2166, 0.7504], ["Zn", "2a", 0, 0, 0], ["Sb", "2b", 0, 0.5, 0]], "relaxed_in": "r²SCAN", "starting_structure": "a calculated one from the Alexandria database"}, "ground_state": {"method": "r²SCAN", "program": "our DFT code", "energy_above_hull_meV_per_atom": 79, "magnetic_order": "none"}, "notes_on_the_results": {"notes": ["Within 1.5 eV of the Fermi level the density of states, per eV and atom and averaged over about 0.1 eV, is highest (0.39) at −1.05 eV. Within 1.5 eV of the Fermi level it is lowest (0.24) at +0.75 eV.", "The rest of the states lies in shells that aren't named, such as most elements' outer s, or in no orbital, as between the atoms. At the Fermi level it is so large that the named shells are a poor description. Most metals' empty p shells aren't projected on, so their neighbours' counts and shares take in part of that weight.", "The remaining notes are on the crystal's structure and ground state.", "The crystal's relaxation moved far from the starting structure."]}, "run_times": {"this_property": ["Our DFT code, r²SCAN single point with density of states (8 atoms, 448 k-points, 2,352-point k-mesh for the density of states): 35 s on 16 vCPUs (AMD EPYC)."]}}